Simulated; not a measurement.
{"formula": "Sr2ZnUO6", "space_group": "P2_1/c", "property": "Bader charges", "method": {"name": "r²SCAN, with Bader's analysis of the density", "program": "our DFT code", "known_error": "In our tests on over 100 crystals, our DFT code's and VASP's mean charges of an element differed by 0.01 e in the median, and by about 0.3 e at most, in perchlorates, where our DFT code's match a calculation with all the electrons."}, "notes": ["A Bader charge is not an oxidation state: in a salt it's usually smaller, and in an alloy it also counts how the atoms share the space.", "Our own script averages the atoms' charges, and gives any maximum of the density on a bond between two like atoms of a non-metal or metalloid to those atoms.", "The values leave out spin–orbit coupling.", "The remaining notes are on the crystal's structure and ground state.", "Where empty 5f levels set the gap, that in r²SCAN can be far narrower than a hybrid functional's, and we haven't tested it against measurement.", "With spin–orbit coupling a gap in r²SCAN is usually too narrow, so it needn't be nearer the real one than the gap without."], "structure": {"cell": {"a": 5.797, "b": 5.835, "c": 10.01, "beta": 125.14}, "sites": [["Sr", "4e", 0.2407, 0.0356, 0.7484], ["Zn", "2a", 0, 0, 0], ["U", "2d", 0.5, 0, 0.5], ["O", "4e", 0.1769, 0.2097, 0.4618], ["O", "4e", 0.2496, 0.7161, 0.459], ["O", "4e", 0.3279, 0.0189, 0.252]], "relaxed_in": "r²SCAN", "starting_structure": "a calculated one from the Materials Project"}, "values": {"mean_charges_e": {"Sr": 1.63, "Zn": 1.39, "U": 2.88, "O": -1.26}, "mean_basin_volumes_Å3": {"Sr": 16.4, "Zn": 8.9, "U": 13.8, "O": 13.8}}, "ground_state": {"method": "r²SCAN", "program": "our DFT code", "energy_above_hull_meV_per_atom": 35, "magnetic_order": "none"}, "run_times": {"this_property": ["Our DFT code, r²SCAN single point with Bader charges (20 atoms, 150 k-points): 16 s on 16 vCPUs (AMD EPYC)."]}}